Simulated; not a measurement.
{"formula": "BaCaAuBi", "space_group": "F-43m", "property": "large polarons", "method": {"name": "r²SCAN+rVV10, by Fröhlich's model and Feynman's solution of it, from the band masses, the Born charges and the vibrations at Γ, with the response to a field in r²SCAN", "program": "dft", "known_error": "In our tests on six simple semiconductors and halides, the electrons' coupling lay within 20% of the value that follows from measurements in five (listed by Devreese, arXiv:cond-mat/0004497) and was half of it in CuCl (whose measured phonon we took from memory), and holes, edges of d or f bands and compounds of Pb, Bi or Po weren't tested."}, "notes": ["Spin–orbit coupling is left out. Where an edge is made of the levels of Au or Bi, other than s levels, it can change that carrier's mass severalfold, and the other values change with the mass.", "Masses are in electron masses, at the polar phonons' energy from each band edge, and α is the Fröhlich coupling. The model leaves out short-range forces, which can trap a carrier whatever its α.", "Here k is in the reciprocal vectors of the cell that is given.", "The remaining notes are on the crystal's structure and ground state.", "Without spin–orbit coupling, the gap in r²SCAN+rVV10 of a compound of Pb, Bi or Po can be far wider than the real one, as it is in PbTe and Bi₂Te₃.", "With spin–orbit coupling a gap in r²SCAN+rVV10 is usually too narrow, so it needn't be nearer the real one than the gap without."], "caution": "Some of these results are doubtful; see the notes after them.", "values": {"electron_frohlich_coupling": 0.249, "electron_polaron_binding_meV": 3.7, "electron_polaron_mass_m_e": 0.15, "hole_frohlich_coupling": 0.331, "hole_polaron_binding_meV": 5.0, "hole_polaron_mass_m_e": 0.31, "mean_longitudinal_polar_phonon_meV": 15}, "structure": {"cell": {"a": 7.942}, "sites": [["Ba", "4a", 0, 0, 0], ["Ca", "4b", 0.5, 0.5, 0.5], ["Au", "4c", 0.25, 0.25, 0.25], ["Bi", "4d", 0.75, 0.75, 0.75]], "relaxed_in": "r²SCAN+rVV10", "starting_structure": "a calculated one from the Alexandria database"}, "ground_state": {"method": "r²SCAN+rVV10", "program": "dft", "energy_above_hull_meV_per_atom": 84, "magnetic_order": "none"}, "notes_on_the_results": {"notes": ["ε∞ is 22.27 and ε₀ is 36.3, and 1/ε∞ − 1/ε₀, as a mean over directions, is 0.0174. The longitudinal polar modes that screen most lie between 14 and 18 meV.", "Electrons, at a point near k = (0.41, 0, 0): the conductivity mass is 0.14, and α uses ⟨√m⟩² = 0.22. Summed over the polar modes, α is 0.25, and with a mean phonon of 15 meV the length √(ħ/2mω) is 33.9 Å. The polaron is bound by 3.7 meV, and its mass is 0.15. With the band's anisotropy, the coupling is taken to add to the polaron's mass as α = 0.38 would in a round band. By direction and band, the masses run from about 0.055 to 0.67 or more, so one mass stands for them only roughly.", "Holes, at L: the conductivity mass is 0.28, and α uses ⟨√m⟩² = 0.39. Summed over the polar modes, α is 0.33, and with a mean phonon of 15 meV the length √(ħ/2mω) is 25.6 Å. The polaron is bound by 5.0 meV, and its mass is 0.31. With the band's anisotropy, the coupling is taken to add to the polaron's mass as α = 0.52 would in a round band. By direction and band, the masses run from about 0.17 to 11 or more, so one mass stands for them only roughly.", "With so narrow a calculated gap, ε∞ and a light band's mass can be far off, and the polarons' values with them."]}, "run_times": {"this_property": ["r²SCAN+rVV10 finite-difference Γ-point phonons with their ground state (4 atoms, 6×6×6 k-mesh): 56 s on 4 vCPUs (Intel Xeon).", "r²SCAN DFPT permittivity and Born charges with their ground state (4 atoms, 6×6×6 k-mesh, 10×10×10 k-mesh for the density and further k-points of its own for the field's response): 48 s on 4 vCPUs (AMD EPYC).", "r²SCAN+rVV10 single point with band energies, 3 runs (4 atoms, 6×6×6 k-mesh): from 5 s (bands at 1 k-point) to 12 s (bands at 50 k-points) on 4 vCPUs (Intel Xeon), summing to 27 s.", "Together these used 8.7 vCPU-minutes."]}}